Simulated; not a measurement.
{"formula": "CsBa2SnS4Cl", "space_group": "P2_1/c", "property": "relaxed structure and ground state", "method": {"name": "RPBE", "program": "dft", "in_general": "The crystal is relaxed with density functional theory in a plane-wave PAW code, using RPBE, a GGA functional, with spin. DFT starts from a learned potential's guess (PET-MAD or PET-OMat) where that lies near the starting structure, and from the starting structure too where the guess goes far. A few collinear magnetic orders are tried wherever a moment survives, and the relaxation keeps the starting symmetry unless such an order lowers it. All this is at 0 K, for perfectly ordered crystals, without zero-point energy, spin–orbit coupling, a Hubbard U or long-range dispersion forces."}, "values": {"volume_Å3_per_atom": 34.41, "density_g_per_cm3": 3.7, "formation_energy_eV_per_atom": -1.527, "band_gap_eV": 2.52, "least_direct_gap_eV": 2.55, "magnetic_order": "none"}, "structure": {"cell": {"a": 10.2, "b": 9.242, "c": 13.144, "beta": 91.5}, "sites": [["Cs", "4e", 0.0237, 0.0912, 0.3269], ["Ba", "4e", 0.2507, 0.5937, 0.4817], ["Ba", "4e", 0.4805, 0.096, 0.3191], ["Sn", "4e", 0.2625, 0.1878, 0.5976], ["S", "4e", 0.0656, 0.1759, 0.057], ["S", "4e", 0.2875, 0.1253, 0.7775], ["S", "4e", 0.2905, 0.5307, 0.9986], ["S", "4e", 0.4449, 0.1523, 0.0661], ["Cl", "4e", 0.2874, 0.6685, 0.718]], "relaxed_in": "RPBE", "starting_structure": "a measured one from the Crystallography Open Database", "before_relaxation": {"space_group": "P2_1/c", "cell": {"a": 9.946, "b": 8.793, "c": 12.532, "beta": 90.75}, "sites": [["Cs", "4e", 0.0214, 0.0842, 0.3283], ["Ba", "4e", 0.2477, 0.602, 0.4766], ["Ba", "4e", 0.4796, 0.0921, 0.3224], ["Sn", "4e", 0.2576, 0.1886, 0.5996], ["S", "4e", 0.0596, 0.1749, 0.0592], ["S", "4e", 0.2813, 0.1278, 0.7847], ["S", "4e", 0.2826, 0.5386, 0.9997], ["S", "4e", 0.4465, 0.1598, 0.0626], ["Cl", "4e", 0.2836, 0.6718, 0.726]]}}, "measured": ["Measured at 153 K: a = 9.946 Å, b = 8.793 Å, c = 12.532 Å and β = 90.75° (Li et al., Journal of Solid State Chemistry, 2015; COD 1561913). The relaxed volume is 13.0% larger. In the measured cell, the relaxed fractional coordinates put every atom within 0.12 Å of its measured place."], "notes_on_the_results": {"notes": ["Relaxed CsBa₂SnS₄Cl: space group P2_1/c, 36 atoms in the primitive cell, 34.41 Å³ per atom, 3.70 g/cm³", "Neighbours: Cs has 7 S at 3.67 to 4.24 Å, 2 Cl at 3.90 Å and 1 Sn at 4.04 Å. Ba1 has 1 Cl at 3.19 Å and 6 S at 3.20 to 3.50 Å. Ba2 has 2 Cl at 3.26 and 3.39 Å, 6 S (5 at 3.28 to 3.40 and 1 at 4.02 Å) and 1 Sn at 3.85 Å [1 more S at 4.43 Å]. Sn has 4 S (3 at 2.42 and 1 at 2.44 Å) [SnS₄ tetrahedron, angles 104 to 115°]. S1 has 1 Sn at 2.42 Å, 2 Ba at 3.29 and 3.34 Å and 3 Cs (1 at 3.67, 1 at 3.73 and 1 at 4.24 Å). S2 and S3 have 1 Sn at 2.42 to 2.44 Å, 3 Ba at 3.28 to 3.50 Å and 2 Cs at 3.67 to 4.03 Å. S4 has 1 Sn at 2.42 Å and 4 Ba (3 at 3.20 to 3.38 and 1 at 4.02 Å). Cl has 3 Ba (1 at 3.19, 1 at 3.26 and 1 at 3.39 Å) and 2 Cs at 3.90 Å.", "Formation energy: −1.527 eV per atom, from bcc Cs (space group Im-3m), bcc Ba (space group Im-3m), grey Sn (space group Fd-3m), orthorhombic S₈ (space group Fddd) and Cl₂ molecules.", "Magnetism: no moments survive from a start with parallel spins.", "Band gap (RPBE): 2.52 eV, indirect, from the zone-boundary point k = (0, 0.5, 0.5) to Γ. The least direct gap is 2.55 eV, at Γ. Here k is in the reciprocal axes of the conventional cell."]}, "run_times": {"this_calculation": ["The learned potential PET-MAD, first guess at the structure, which DFT may not use (36 atoms): 11 s on 4 vCPUs (Intel Xeon).", "RPBE single point, 2 runs (36 atoms): 17 s (12 k-points, spin-polarised) and 33 s (36 k-points) on 16 vCPUs (Intel Xeon).", "RPBE relaxation (36 atoms, 12 k-points, 7 steps): 21 s on 16 vCPUs (Intel Xeon).", "RPBE single point with band energies, 2 runs (36 atoms, 8 k-points): 44 s (bands at 23 k-points) and 2.4 min (bands at 35 k-points) on 16 vCPUs (Intel Xeon).", "Together these used 69 vCPU-minutes."]}}